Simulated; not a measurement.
{"formula": "C8H24MnN2Se10Sn4", "space_group": "I-4", "property": "relaxed structure and formation energy", "method": {"name": "r²SCAN+rVV10", "program": "dft", "known_error": "On molecular and organic crystals with hydrogen in our tests, none with a Hubbard U, it put 14 formation energies 0.1 eV per atom below their measured enthalpies, and made volumes 5% too small, on average. Its competing phases and elements may have used any of our builds. Put on one zero, their energies agreed within 0.13 meV per atom in nine of ten, but about one magnetic run in fifty ended in another state."}, "notes": ["A learned potential took the relaxation's first steps, and DFT finished it. No distortion of lower symmetry was looked for, except any that an order of spins or orbitals brings, so the crystal may be unstable against one.", "The values with spin–orbit coupling rest on a further run, with no atom moved and the spins started along c. All the others leave it out.", "The hull is built from a list of measured and predicted phases of these elements, in the same method. Most of those were relaxed by a learned potential and then loosely by DFT, which in a few left the potential's cell as it was.", "In our tests the cohesive energies of 22 transition metals missed by 0.4 eV per atom on average, and a compound carries its elements' errors in proportion.", "The formation energy leaves out zero-point energy, which matters with so much hydrogen.", "An organic compound can lie far above the hull and still keep, since its bonds change only over high barriers.", "The groups are judged by their atoms' distances, and leave out bonds to metals.", "A label such as N1 counts that element's sites, in the structure's order.", "Our list of phases has no other structure of this formula, so none was compared.", "Its gap is called direct or indirect in the zone of the magnetic cell, which is twice as large as the crystal's primitive cell and folds its bands.", "Without a U, the gap in r²SCAN+rVV10 of a compound with moments on an open d shell can be several times too narrow.", "r²SCAN+rVV10 can choose the wrong magnetic order, or give one to a crystal that really has none."], "structure": {"cell": {"a": 9.835, "c": 15.335}, "sites": [["N", "2a", 0, 0, 0], ["N", "2c", 0, 0.5, 0.25], ["H", "8g", 0.0284, 0.149, 0.0961], ["H", "8g", 0.0512, 0.3611, 0.1517], ["H", "8g", 0.0699, 0.1353, 0.9028], ["H", "8g", 0.0585, 0.7046, 0.2355], ["H", "8g", 0.0908, 0.3751, 0.3453], ["H", "8g", 0.095, 0.8087, 0.0143], ["Mn", "2b", 0, 0, 0.5], ["Sn", "8g", 0.0829, 0.3117, 0.6567], ["C", "8g", 0.0361, 0.6182, 0.1934], ["C", "8g", 0.0549, 0.8887, 0.0562], ["Se", "4f", 0, 0.5, 0.5548], ["Se", "8g", 0.1101, 0.7832, 0.7485], ["Se", "8g", 0.1293, 0.8069, 0.4292]], "relaxed_in": "r²SCAN+rVV10", "before_relaxation": {"source": "a calculated one from the Materials Project", "space_group": "I-4", "cell": {"a": 10.345, "c": 16.207}, "sites": [["N", "2a", 0, 0, 0], ["N", "2c", 0, 0.5, 0.25], ["H", "8g", 0.0185, 0.1437, 0.0914], ["H", "8g", 0.0514, 0.3656, 0.1581], ["H", "8g", 0.0583, 0.1331, 0.9078], ["H", "8g", 0.0589, 0.6946, 0.2357], ["H", "8g", 0.0847, 0.3839, 0.3425], ["H", "8g", 0.1015, 0.8233, 0.0133], ["Mn", "2b", 0, 0, 0.5], ["Sn", "8g", 0.0772, 0.3161, 0.6592], ["C", "8g", 0.0337, 0.6127, 0.1962], ["C", "8g", 0.0588, 0.8973, 0.0533], ["Se", "4f", 0, 0.5, 0.5628], ["Se", "8g", 0.1088, 0.7703, 0.7504], ["Se", "8g", 0.1361, 0.8288, 0.4265]]}}, "values": {"formation_energy_eV_per_atom": -0.262, "energy_above_hull_meV_per_atom": 66, "cohesive_energy_eV_per_atom": 3.77, "band_gap_eV": 1.34, "gap_is_direct": true, "least_direct_gap_eV": 1.34, "density_g_per_cm3": 3.29, "volume_Å3_per_atom": 15.14, "magnetic_order": "antiferromagnetic", "kind_of_order_is_decided_in_this_method": true, "net_moment_μB_per_formula_unit": 0.0, "formation_energy_with_spin_orbit_eV_per_atom": -0.261, "band_gap_with_spin_orbit_eV": 1.34, "covalent_groups_of_non_metals_per_formula_unit": {"C4H12N": 2}, "dimensions_of_bonding": 3, "is_polar": false, "nearest_neighbours_Å": {"H–C": 1.09, "N–C": 1.49, "Sn–Se": 2.48, "Mn–Se": 2.53}, "neighbours": {"N1 and N2": "4 C at 1.49 Å", "H1, H2, H3, H4, H5 and H6": "1 C at 1.09 Å", "Mn": "4 Se at 2.53 Å [MnSe₄, with angles of 101 and 129°]", "Sn": "4 Se at 2.48 to 2.57 Å [SnSe₄ tetrahedron, angles 101 to 112°]", "C1 and C2": "3 H at 1.09 Å and 1 N at 1.49 Å", "Se1 and Se2": "2 Sn at 2.54 to 2.57 Å (105° apart)", "Se3": "1 Sn at 2.48 Å and 1 Mn at 2.53 Å (Sn–Se–Mn 105°)"}, "shortest_distances_of_other_pairs_Å": {"Mn–Sn": 3.98}, "lowest_mixture_of_other_formulas": [{"formula": "CH4", "space_group": "I-43m", "share_of_atoms": 0.459, "formation_energy_eV_per_atom": -0.258, "structure_is_from": "the Materials Project"}, {"formula": "SnSe2", "space_group": "P-3m1", "share_of_atoms": 0.245, "formation_energy_eV_per_atom": -0.443, "structure_is_from": "the Materials Project"}, {"formula": "NH3", "space_group": "P2_13", "share_of_atoms": 0.163, "formation_energy_eV_per_atom": -0.365, "structure_is_from": "the Materials Project"}, {"formula": "C", "share_of_atoms": 0.071}, {"formula": "MnSe2", "space_group": "P-3m1", "share_of_atoms": 0.061, "formation_energy_eV_per_atom": -0.685, "structure_is_by_analogy": true}], "energy_above_that_mixture_meV_per_atom": 66}, "measured": ["Measured at 193 K: a = 9.865 Å and c = 15.317 Å (Inorganic Chemistry, 2009; COD 4301511). The relaxed volume is 0.5% smaller. In the measured cell, the relaxed fractional coordinates put every atom but H within 0.08 Å of its measured place, and every H within 0.22 Å. A measured place of H is often rough, above all where it was found with X-rays, which hardly see H and put it too near the atom that it is bonded to."], "notes_on_the_results": {"notes": ["Through its 4 Se, Mn shares corners with 4 Sn. Through its 4 Se, Sn shares corners with 1 Mn and 3 Sn (Sn–Se–Sn 105°). That count leaves out N and C.", "The formation energy is relative to N₂ molecules, H₂ molecules, antiferromagnetic δ-Mn (lower in r²SCAN+rVV10 than its usual form), grey Sn, graphite and trigonal Se.", "The MnSe₂ in the mixture lies 50 meV per atom below a measured form, which is in space group Pa-3 (COD 1010097).", "The relaxed crystal is itself among the listed phases, one from the Materials Project, and the Materials Project or the COD lists a sample in its space group.", "The spins lie 9.8 Å or more apart and hardly couple, so they would be paramagnetic at all but the lowest temperatures."]}, "run_times": {"relaxation_and_ground_state": ["The learned potential PET-OMat, first guess at the structure, which DFT may not use (49 atoms): 13 s on 4 vCPUs (AMD EPYC).", "r²SCAN+rVV10 single point, 8 runs (spin-polarised): from 16 s (49 atoms, 16 k-points, light settings) to 58 s (49 atoms, 4×4×4 k-mesh) on 16 vCPUs (AMD EPYC), summing to 4.7 min.", "r²SCAN+rVV10 relaxation, 6 runs (spin-polarised): from 26 s (49 atoms, 4×4×4 k-mesh, 2 steps) to 1.8 min (49 atoms, 4×4×4 k-mesh, 5 steps) on 16 vCPUs (AMD EPYC), summing to 6.2 min.", "r²SCAN+rVV10 single point with band energies, 3 runs (98 atoms, spin-polarised): from 44 s (4 k-points, bands at 9 k-points) to 3.6 min (32 k-points, bands at 31 k-points) on 16 vCPUs (AMD EPYC), summing to 6.0 min.", "r²SCAN+rVV10+SOC single point with band energies (98 atoms, 4 k-points, bands at 9 k-points): 2.8 min on 16 vCPUs (AMD EPYC).", "Together these used 5.2 vCPU-hours."]}}